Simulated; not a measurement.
{"formula": "C4H5AgN4S2", "space_group": "P-1", "property": "refractive index and optical absorption", "method": {"name": "r²SCAN+rVV10 by independent particles, moved to HSE06's gap, without excitons, local fields, phonons or spin–orbit coupling", "program": "dft", "known_error": "In our tests on 54 crystals with direct gaps over 1.2 eV, it missed the refractive index measured below the gap by 3% on average, while Abbe numbers were about a quarter too high, and absorption near the edge was often only half the measured."}, "notes": ["Local fields would lower the index and the absorption most for light polarised perpendicular to its chains.", "Coordinates of k are in the reciprocal axes of the conventional cell.", "The remaining notes are on the crystal's structure and ground state.", "r²SCAN+rVV10 puts Cu's and Ag's filled d levels too high, so such a compound's gap is typically 0.6 to 1.1 eV too narrow, and can close."], "caution": "The crystal's structure or ground state is in some doubt; see the notes after the results.", "structure": {"cell": {"a": 7.574, "b": 7.357, "c": 7.813, "alpha": 80.87, "beta": 83.92, "gamma": 65.53}, "sites": [["Ag", "2i", 0.0693, 0.4032, 0.3428], ["C", "2i", 0.1867, 0.7992, 0.3857], ["C", "2i", 0.2102, 0.9771, 0.0893], ["C", "2i", 0.2555, 0.4715, 0.9644], ["C", "2i", 0.4505, 0.8555, 0.3256], ["N", "2i", 0.1803, 0.549, 0.8321], ["N", "2i", 0.2805, 0.8819, 0.2602], ["N", "2i", 0.3077, 0.7244, 0.5165], ["N", "2i", 0.471, 0.7597, 0.4823], ["H", "2i", 0.0683, 0.1005, 0.1019], ["H", "2i", 0.2024, 0.8659, 0.0169], ["H", "2i", 0.2807, 0.6555, 0.6354], ["H", "2i", 0.3118, 1.0373, 0.0235], ["H", "2i", 0.4468, 0.0903, 0.7445], ["S", "2i", 0.0369, 0.199, 0.626], ["S", "2i", 0.3646, 0.3664, 0.1462]], "relaxed_in": "r²SCAN+rVV10", "starting_structure": "a measured one from the Crystallography Open Database"}, "values": {"refractive_index_at_long_wavelengths": 1.9, "electronic_permittivity": 3.61, "refractive_index_at_589_nm": 1.95, "refractive_index_at_589_nm_by_polarisation": {"at 38° from b": 1.7, "at 24° from a": 1.99, "at 30° from c": 2.14}, "birefringence_at_long_wavelengths": 0.398, "birefringence_at_589_nm": 0.439, "abbe_number": 22, "onset_of_direct_absorption_at_1_per_μm_eV": 4.14, "onset_above_band_gap_eV": 0.01, "onset_of_direct_absorption_at_10_per_μm_eV": 4.18, "direct_absorption_at_589_nm_per_μm": 0, "efficiency_of_an_ideal_solar_cell_0.5_μm_thick_by_direct_absorption_percent": 0.0}, "ground_state": {"method": "r²SCAN+rVV10", "program": "dft", "energy_above_hull_meV_per_atom": 205, "magnetic_order": "none"}, "notes_on_the_results": {"notes": ["Every transition is moved up by 0.85 eV, which makes the least direct gap 4.14 eV, as in HSE06. That is also its band gap, to within 0.02 eV.", "The transition across r²SCAN+rVV10's least direct gap, at a point near k = (0.53, 0.41, −0.24), is weak: its Kane energy 2|p|²/m is 0.84 eV, as a mean over polarisations. The first transition at that point whose mean Kane energy is 1 eV or more lies 1.59 eV higher. But absorption is strong just above that gap, so the transition across the least direct gap doesn't describe the edge.", "Some polarisation reaches 1 per μm at 4.14 eV, and at 4.56 eV all of them do, a spread of 0.41 eV. The first polarisation lies at 21° from a and the last at 52° from a, 73° apart.", "Up to 11 eV, the mean ε₂, smoothed, has peaks of 1.5 at 4.3 eV, 4.3 at 5.8 eV, 4.1 at 6.7 eV and 3.4 at 7.6 eV.", "The onsets share the error of HSE06's gap. In our tests on crystals other than halides to which it gave 4 to 6 eV, HSE06 missed 14 measured band gaps by 0.4 eV on average, nearly always too narrow, and 28 edges of absorption by as much, either way.", "The remaining notes are on the crystal's structure and ground state.", "The crystal's relaxation moved far from the starting structure.", "Its volume ends 8% smaller and its cell's c ends 7% shorter than in the measured structure from which it began. The calculation leaves out thermal and zero-point expansion."]}, "run_times": {"this_property": ["HSE06 single point with band energies (32 atoms, 18 k-points, bands at 9 k-points): 41 s on 16 vCPUs (AMD EPYC).", "r²SCAN+rVV10 single point with independent-particle optics, 2 runs (32 atoms, 48 k-points): 22 s (1 k-point for the optics, 48 empty bands) and 3.6 min (88 empty bands) on 16 vCPUs (AMD EPYC).", "Together these used 75 vCPU-minutes."]}}